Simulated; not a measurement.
{"formula": "NbFe", "space_group": "R-3m", "property": "magnetic ground state among collinear orders", "method": {"name": "r²SCAN", "program": "dft", "known_error": "On metals of V to Ni other than oxides and halides in our tests, it told rightly whether a magnet has a net moment or is an antiferromagnet in 82 of 96, made strong magnets' net moments 14% too large on average, and gave moments to 13 of 22 that have no magnetic order. Its competing phases and elements may have used any of our builds. Put on one zero, their energies agreed within 0.13 meV per atom in nine of ten, but about one magnetic run in fifty ended in another state."}, "notes": ["The moments are spins alone, and a site's is that within a sphere whose radius is about 0.4 of its atom's shortest bond.", "A label such as Nb3 counts that element's sites, in the structure's order.", "r²SCAN puts the magnetic metals Cr, Fe and Co too low in energy beside many of their compounds, so one that has been made can seem unstable, most of all where that element is among its competing phases.", "Plain r²SCAN's moments in the antiferromagnetic metals that we tested were about right where the measured ones are large, but 1 to 2 μB too high where those are about 2 μB or less. Plain r²SCAN also gives moments, small or large, to many metals that have no magnetic order."], "caution": "Some of these results are doubtful; see the notes after them.", "values": {"magnetic_order": "antiferromagnetic", "kind_of_order_is_decided_in_this_method": true, "net_moment_μB_per_formula_unit": 0.0, "site_moments_μB": {"Nb3": [0.15, -0.15], "Nb4": [0.12, -0.12], "Nb5": [0.14, -0.14], "Nb6": [0.2, -0.2], "Nb7": [0.05, -0.05], "Fe1": [2.73, -2.73], "Fe2": [2.42, -2.42], "Fe3": [2.45, -2.45]}, "list_of_orders": [{"order": "the ground state's order (spins opposed in none of the Fe1–Fe3 pairs at 2.46 Å, all of the Fe2–Fe2 pairs at 4.50 Å and all of the Fe2–Fe3 pairs at 4.95 Å)", "energy_meV_per_magnetic_atom": -38}, {"order": "spins opposed in none of the Fe1–Fe3 pairs at 2.46 Å, all of the Fe2–Fe2 pairs at 4.50 Å and half of the Fe2–Fe3 pairs at 4.95 Å", "energy_meV_per_magnetic_atom": -29}, {"order": "spins opposed in half of the Fe1–Fe3 pairs at 2.46 Å, all of the Fe2–Fe2 pairs at 4.50 Å and all of the Fe2–Fe3 pairs at 4.95 Å", "energy_meV_per_magnetic_atom": -22}, {"order": "parallel spins", "energy_meV_per_magnetic_atom": 0}]}, "structure": {"cell": {"a": 4.941, "c": 54.424}, "sites": [["Nb", "3a", 0, 0, 0], ["Nb", "6c", 0, 0, 0.0851], ["Nb", "6c", 0, 0, 0.1744], ["Nb", "6c", 0, 0, 0.2256], ["Nb", "6c", 0, 0, 0.2724], ["Nb", "6c", 0, 0, 0.3252], ["Nb", "6c", 0, 0, 0.4175], ["Fe", "3b", 0, 0, 0.5], ["Fe", "18h", 0.1644, 0.8356, 0.6272], ["Fe", "18h", 0.166, 0.834, 0.1298]], "relaxed_in": "r²SCAN", "starting_structure": "a calculated one from the Materials Project"}, "ground_state": {"method": "r²SCAN", "program": "dft", "energy_above_hull_meV_per_atom": 5}, "notes_on_the_results": {"notes": ["By their coarse meshes of k-points, the list's energies can be several meV off.", "Spins are parallel out to 4.28 Å, and opposed in all of the Fe2–Fe2 pairs at 4.53 Å and in all of the Fe2–Fe3 pairs at 4.92 Å.", "This is the lowest state found from 73 collinear starts. The list's distances and energies, per Fe, are from rougher runs with fewer k-points, on the structure relaxed from parallel spins. With the two compared states relaxed and with the full k-points, this state lies 39 meV per Fe below parallel spins. The list leaves out further states, from −19.3 up."]}}